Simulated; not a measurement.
{"material": "amorphous SiO₂/largely crystalline HfO₂ with an oxide layer of 50% Gd and 50% Ta", "family": "dipole layers between amorphous silica and largely crystalline hafnia", "design": {"dopant": "Gd", "codopant": "Ta", "share": 50}, "added_cations_1e14_per_cm2": {"Gd": 3.63, "Ta": 3.63}, "method": "Learned potentials made this structure. NEP89 quenched the two films, and PET-MAD relaxed them, and then, with every mass set to 25 u, melted the middle of the stack at 5000 K, held it at 3200 K for 4.5 ps, cooled it to 1400 K in 9 ps and then to 100 K, and relaxed it. r²SCAN in VASP at 420 eV (PAW, Γ point, dipole correction) then relaxed it for up to 12 steps, towards 0.12 eV/Å. Atoms tagged 0 stayed where the potentials put them, and those tagged 2 moved as one body. A threshold shift is the vacuum step of a blank, which is the same stack with a layer of HfO₂, less this stack's. The learned potential is poor for open 4f shells, so it melted Y in place of Gd, and only the DFT relaxation tells the two apart. There Gd is trivalent, with its 4f electrons held in the core, so their levels are left out of the gap. Our DFT code has no PAW file of Eu, Gd or Yb with 4f in the core, so VASP calculated these cells. The undoped ones are our DFT code's.", "check_against_measurements": "This method missed its check: for six elements, differences between mean shifts were 0.32 V off, where 0.25 was allowed and predicting no change gives 0.44. That supports a large change's direction, and not its size. The other quantities are unchecked. Measured with Gd alone, in other stacks: about −0.35 V from a cap of unknown dose, though +0.11 V without the gate's silicon overlayer (Caraveo-Frescas et al., Applied Physics Letters, 2012).", "limits": "There is no silicon channel, gate metal or fixed charge, and the layer was put at the interface by hand. The potentials have no explicit long-range electrostatics. PET-MAD's energies favour large dipoles more than r²SCAN's do, so it probably exaggerates differences between layers. The slab's free faces can set its gap. The melt's height is fixed by an assumed volume for each oxide, which the added thickness mostly repeats.", "note": "This is one small glass. Its step scatters from glass to glass by 0.6 to 1.2 V, depending on the layer, so only the mean of many is a prediction. A state's shares are of its weight inside VASP's PAW spheres, and another division would give other shares.", "zero_of_the_shifts": "The blank only adds HfO₂ to HfO₂, which should shift nothing, yet its vacuum step lies 0.26 ± 0.05 V from that of the stack with no layer, for an unknown cause. So the zero of these shifts is unsure by about that much, and those from the blank were mostly more negative than the measured ones. This layer's mean shift is negative from the blank and positive from the stack with no layer, so the calculation doesn't show which way it moves a threshold.", "threshold_shift_of_all_cells_V": {"mean": -0.164, "standard_error": 0.07, "cells": 128, "mean_from_the_stack_with_no_layer": 0.1}, "r2SCAN": {"vacuum_step_hafnia_less_silica_eV": -1.722, "slab_gap_eV": 4.309, "highest_filled_state_shares": {"Si": 0.0, "O": 0.93, "Hf": 0.01, "Ta": 0.02, "Gd": 0.04}, "lowest_empty_state_shares": {"Si": 0.0, "O": 0.14, "Hf": 0.84, "Ta": 0.02, "Gd": 0.0}, "threshold_shift_V": -0.253, "largest_force_left_eV_per_angstrom": 0.165, "dopants": {"Gd": {"effective_coordination_number": 5.19, "oxygen_bond_angstrom": 2.291, "share_of_its_oxygens_on_Si": 0.42, "share_of_its_oxygens_on_Hf": 0.37}, "Ta": {"effective_coordination_number": 4.58, "oxygen_bond_angstrom": 1.924, "share_of_its_oxygens_on_Si": 0.2, "share_of_its_oxygens_on_Hf": 0.5}}, "Si_O_Si_bridges": 43, "oxygens_on_one_Si": 10, "O_O_bonds": 0}, "structure_from_the_learned_potentials": {"cell_angstrom": [10.5, 10.5, 30.0], "elements": "Si Si O O O Si O Si Si O O Si O O Si O O O O O O Si O O Si Si Si Si O O O Si O O O O Si O Si O O O O O Si O O O Si O O Si O Si O O Si O O O Si O Si O O O O O Si O Si O O O O Hf O Hf O Hf O O Hf O Hf Hf O O Hf O O O Hf O Hf O Hf O O O Hf O Hf O Hf Hf O Hf O O O O O O O O O O O O Hf O O O O Hf Hf O O Hf O O O Hf Hf Hf O Hf O O Hf O O O O Ta O Gd O Gd O O Ta Ta O O O O O O O O Gd O O Gd Ta O", "tags": "011011000100011110110110101111011001110111111100100100111010000011000100212111112222122221121212211111221112212111212121221212121222212221112211111111111111111111111111", "positions_angstrom": [[5.265, 9.789, 6.41], [7.55, 5.751, 9.438], [1.076, 6.241, 16.055], [4.364, 3.748, 6.815], [8.537, 5.114, 10.574], [1.941, 5.434, 12.006], [2.082, 4.79, 7.465], [4.171, 7.804, 8.423], [0.012, 1.104, 7.137], [2.957, 9.253, 12.069], [4.382, 6.175, 8.142], [0.307, 8.926, 6.145], [2.952, 1.602, 7.62], [1.064, 0.509, 12.286], [8.843, 9.013, 11.294], [8.822, 0.026, 10.676], [6.474, 5.737, 12.699], [5.263, 8.869, 7.787], [9.846, 0.696, 14.249], [7.588, 2.129, 9.825], [6.665, 4.502, 8.935], [3.593, 7.933, 11.358], [1.804, 2.934, 9.342], [0.81, 10.486, 6.248], [0.221, 10.12, 13.398], [8.231, 9.89, 6.382], [4.033, 7.323, 17.039], [6.402, 7.108, 11.799], [5.922, 3.519, 11.29], [2.691, 3.986, 11.865], [0.596, 0.721, 8.635], [6.056, 4.153, 12.797], [9.819, 2.739, 10.913], [3.448, 6.298, 5.774], [4.139, 8.991, 5.484], [7.502, 8.307, 11.959], [2.569, 0.321, 11.743], [8.031, 1.624, 12.433], [2.056, 1.378, 8.953], [2.655, 6.635, 11.122], [9.297, 8.139, 9.999], [5.596, 9.866, 20.939], [6.509, 6.727, 10.223], [4.608, 3.766, 13.537], [9.953, 4.32, 10.503], [5.802, 10.217, 17.447], [1.498, 8.148, 5.354], [10.365, 4.466, 8.941], [8.623, 1.613, 10.943], [6.758, 9.815, 5.723], [2.825, 8.132, 7.565], [6.337, 3.137, 9.746], [8.307, 6.558, 8.234], [2.994, 7.885, 5.957], [4.072, 8.345, 9.899], [2.714, 0.523, 10.137], [3.206, 2.973, 13.019], [8.932, 0.849, 6.774], [9.874, 9.024, 12.533], [9.318, 9.075, 5.456], [3.603, 5.219, 7.035], [0.397, 2.699, 7.026], [4.455, 2.186, 7.421], [5.073, 0.924, 6.584], [3.498, 1.48, 12.416], [0.454, 5.149, 11.438], [5.297, 2.321, 8.82], [10.45, 8.149, 7.563], [1.056, 3.74, 8.135], [4.93, 7.649, 12.226], [9.045, 8.014, 8.393], [8.076, 9.159, 7.815], [2.093, 5.717, 24.586], [7.465, 9.976, 19.229], [9.089, 5.717, 24.583], [9.146, 8.701, 19.28], [0.26, 7.307, 18.72], [3.794, 5.922, 20.48], [2.001, 0.443, 17.0], [7.296, 0.898, 20.634], [9.082, 2.907, 24.642], [2.088, 0.466, 24.592], [0.34, 1.758, 24.22], [0.344, 0.505, 22.637], [9.088, 3.104, 18.739], [9.095, 9.596, 23.123], [9.094, 0.468, 24.594], [0.339, 3.231, 22.834], [3.841, 7.006, 24.218], [7.338, 1.049, 15.455], [3.514, 8.76, 16.424], [5.59, 8.156, 24.646], [7.39, 5.994, 20.559], [5.586, 0.466, 24.579], [2.017, 8.591, 19.342], [7.349, 0.499, 22.636], [2.092, 4.344, 23.115], [3.252, 7.086, 18.485], [2.048, 7.154, 20.723], [2.217, 1.856, 20.618], [5.572, 3.387, 19.095], [5.544, 1.947, 20.68], [9.086, 4.342, 23.117], [7.327, 5.753, 22.636], [0.274, 5.938, 20.574], [3.879, 0.682, 20.5], [9.687, 3.166, 14.848], [5.584, 4.346, 23.119], [2.093, 2.908, 24.643], [2.003, 5.997, 13.475], [2.091, 8.159, 24.644], [9.164, 9.893, 21.007], [2.128, 9.85, 20.986], [4.281, 1.598, 15.874], [7.345, 8.477, 22.834], [9.017, 1.921, 20.573], [5.586, 5.714, 24.597], [9.17, 7.203, 20.762], [3.829, 0.497, 22.631], [0.393, 9.824, 19.123], [5.592, 9.588, 23.115], [5.583, 2.907, 24.643], [3.819, 6.197, 15.915], [3.842, 8.473, 22.826], [0.387, 2.185, 19.011], [3.836, 1.757, 24.212], [2.057, 3.332, 19.126], [3.838, 3.221, 22.818], [5.577, 4.655, 20.94], [7.34, 7.006, 24.22], [0.344, 8.477, 22.824], [0.345, 5.754, 22.631], [7.333, 3.227, 22.824], [0.345, 0.802, 20.528], [0.344, 7.01, 24.214], [2.092, 9.594, 23.117], [3.845, 5.75, 22.635], [5.838, 8.712, 19.092], [3.98, 1.782, 18.62], [7.192, 1.988, 18.679], [7.336, 1.76, 24.214], [9.096, 8.156, 24.646], [9.208, 1.717, 17.25], [9.088, 4.68, 20.97], [7.1, 3.561, 13.872], [7.682, 0.475, 17.236], [2.321, 2.887, 14.358], [3.788, 3.874, 15.893], [3.817, 4.468, 19.071], [7.096, 5.717, 17.096], [8.878, 6.922, 16.607], [5.416, 7.153, 20.391], [8.353, 2.112, 14.236], [10.284, 5.975, 17.26], [0.376, 4.738, 18.906], [5.639, 4.03, 17.129], [2.027, 3.38, 17.101], [9.059, 4.452, 17.177], [2.025, 4.6, 20.934], [5.592, 7.406, 17.437], [3.799, 9.65, 19.033], [7.307, 4.618, 19.064], [2.196, 7.584, 14.801], [7.511, 7.379, 18.974], [8.761, 9.514, 17.259], [0.8, 1.948, 15.861], [3.837, 0.365, 17.093], [1.186, 9.394, 14.419]]}, "structure_after_r2SCAN": {"cell_angstrom": [10.5, 10.5, 30.0], "elements": "Si Si O O O Si O Si Si O O Si O O Si O O O O O O Si O O Si Si Si Si O O O Si O O O O Si O Si O O O O O Si O O O Si O O Si O Si O O Si O O O Si O Si O O O O O Si O Si O O O O Hf O Hf O Hf O O Hf O Hf Hf O O Hf O O O Hf O Hf O Hf O O O Hf O Hf O Hf Hf O Hf O O O O O O O O O O O O Hf O O O O Hf Hf O O Hf O O O Hf Hf Hf O Hf O O Hf O O O O Ta O Gd O Gd O O Ta Ta O O O O O O O O Gd O O Gd Ta O", "tags": "011011000100011110110110101111011001110111111100100100111010000011000100212111112222122221121212211111221112212111212121221212121222212221112211111111111111111111111111", "positions_angstrom": [[5.265, 9.789, 6.41], [7.55, 5.754, 9.438], [1.315, 6.495, 16.259], [4.364, 3.748, 6.815], [8.548, 5.141, 10.578], [1.923, 5.465, 12.118], [2.082, 4.79, 7.465], [4.171, 7.804, 8.423], [0.012, 1.104, 7.137], [3.027, 9.322, 12.098], [4.382, 6.175, 8.142], [0.307, 8.926, 6.145], [2.952, 1.602, 7.62], [1.112, 0.568, 12.334], [8.884, 9.05, 11.295], [8.837, 0.052, 10.654], [6.497, 5.762, 12.697], [5.263, 8.869, 7.787], [9.93, 0.749, 14.322], [7.588, 2.153, 9.874], [6.665, 4.502, 8.935], [3.628, 7.982, 11.392], [1.807, 2.935, 9.344], [0.81, 10.486, 6.248], [0.275, 10.17, 13.442], [8.231, 9.89, 6.382], [4.169, 7.526, 17.206], [6.449, 7.134, 11.801], [5.908, 3.542, 11.296], [2.675, 4.018, 11.98], [0.596, 0.721, 8.635], [6.103, 4.172, 12.795], [9.828, 2.777, 10.94], [3.448, 6.298, 5.774], [4.139, 8.991, 5.484], [7.56, 8.315, 11.971], [2.614, 0.388, 11.781], [8.112, 1.595, 12.485], [2.056, 1.378, 8.953], [2.676, 6.683, 11.287], [9.318, 8.162, 9.998], [5.762, 10.111, 21.111], [6.521, 6.745, 10.225], [4.668, 3.828, 13.58], [9.971, 4.354, 10.512], [5.96, 10.385, 17.636], [1.498, 8.148, 5.354], [10.365, 4.466, 8.941], [8.645, 1.632, 10.974], [6.758, 9.815, 5.723], [2.825, 8.132, 7.565], [6.33, 3.142, 9.754], [8.307, 6.558, 8.234], [2.994, 7.885, 5.957], [4.043, 8.327, 9.902], [2.729, 0.576, 10.172], [3.257, 3.025, 13.117], [8.932, 0.849, 6.774], [9.907, 9.114, 12.544], [9.318, 9.075, 5.456], [3.603, 5.219, 7.035], [0.397, 2.699, 7.026], [4.455, 2.186, 7.421], [5.073, 0.924, 6.584], [3.538, 1.537, 12.486], [0.475, 5.194, 11.444], [5.297, 2.321, 8.82], [10.45, 8.149, 7.563], [1.056, 3.74, 8.135], [4.989, 7.714, 12.228], [9.045, 8.014, 8.393], [8.076, 9.159, 7.815], [2.259, 5.986, 24.753], [7.626, 10.181, 19.42], [9.255, 5.985, 24.75], [9.313, 8.934, 19.481], [0.42, 7.562, 18.913], [3.952, 6.146, 20.663], [2.156, 0.638, 17.196], [7.441, 1.119, 20.806], [9.248, 3.176, 24.809], [2.254, 0.735, 24.759], [0.506, 2.027, 24.387], [0.51, 0.773, 22.804], [9.189, 3.295, 18.908], [9.262, 9.864, 23.29], [9.26, 0.736, 24.761], [0.505, 3.5, 23.001], [4.007, 7.275, 24.386], [7.478, 1.147, 15.604], [3.682, 8.966, 16.578], [5.757, 8.425, 24.813], [7.558, 6.21, 20.734], [5.752, 0.735, 24.746], [2.178, 8.828, 19.532], [7.515, 0.768, 22.803], [2.258, 4.613, 23.282], [3.361, 7.294, 18.637], [2.222, 7.402, 20.905], [2.386, 2.099, 20.738], [5.718, 3.596, 19.268], [5.7, 2.183, 20.871], [9.252, 4.61, 23.284], [7.493, 6.022, 22.803], [0.452, 6.199, 20.76], [4.041, 0.917, 20.666], [9.732, 3.251, 14.913], [5.75, 4.615, 23.286], [2.259, 3.177, 24.81], [1.954, 5.978, 13.614], [2.257, 8.427, 24.811], [9.321, 10.147, 21.191], [2.298, 10.106, 21.162], [4.455, 1.75, 16.014], [7.512, 8.746, 23.001], [9.156, 2.15, 20.739], [5.752, 5.983, 24.764], [9.338, 7.446, 20.943], [3.995, 0.766, 22.798], [0.553, 10.064, 19.334], [5.758, 9.857, 23.282], [5.75, 3.175, 24.81], [4.034, 6.393, 16.062], [4.008, 8.742, 22.993], [0.514, 2.449, 19.196], [4.002, 2.026, 24.379], [2.179, 3.596, 19.293], [4.004, 3.49, 22.985], [5.749, 4.904, 21.122], [7.506, 7.275, 24.387], [0.51, 8.746, 22.991], [0.511, 6.023, 22.798], [7.5, 3.495, 22.991], [0.504, 1.057, 20.702], [0.51, 7.279, 24.381], [2.259, 9.863, 23.284], [4.011, 6.019, 22.802], [5.999, 8.929, 19.278], [4.208, 1.946, 18.782], [7.327, 2.187, 18.86], [7.503, 2.029, 24.382], [9.262, 8.425, 24.813], [9.333, 1.926, 17.43], [9.262, 4.936, 21.138], [7.172, 3.568, 13.834], [7.832, 0.656, 17.413], [2.43, 2.948, 14.497], [3.952, 4.031, 16.011], [3.971, 4.663, 19.284], [7.256, 5.962, 17.282], [9.073, 7.137, 16.783], [5.555, 7.378, 20.553], [8.444, 2.145, 14.289], [10.497, 6.217, 17.444], [0.625, 5.027, 19.097], [5.791, 4.207, 17.319], [2.191, 3.577, 17.271], [9.29, 4.66, 17.392], [2.189, 4.853, 21.133], [5.719, 7.618, 17.654], [3.961, 9.848, 19.226], [7.463, 4.82, 19.249], [2.41, 7.672, 14.796], [7.671, 7.594, 19.168], [8.936, 9.706, 17.464], [0.902, 2.139, 16.029], [4.0, 0.535, 17.257], [1.25, 9.405, 14.433]]}, "run_times": ["melt and quench of 2 cells with the learned potential PET-MAD, 64 runs (168 atoms): 2,312 to 5,656 s each on 4 vCPUs (AMD EPYC, Intel Xeon).", "r²SCAN relaxation in VASP, 128 runs (168 atoms): 1,260 to 5,704 s each on 16 vCPUs (AMD EPYC, Intel Xeon).", "HSE06 single point in VASP, 4 runs (168 atoms): 2,047 to 4,325 s each on 16 vCPUs (AMD EPYC)."]}